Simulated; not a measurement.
{"formula": "Cu5Zn", "space_group": "C2/m", "property": "plasma frequency and Fermi velocity", "method": {"name": "r²SCAN", "program": "The DFT code and BoltzTraP2 26.3.1", "known_error": "In our tests on 28 metals, its plasma frequencies missed the measured ones by 13% in the median and were mostly too high, most of all in the magnets Fe and FeSn, at 1.7 and 2.6 times the measured."}, "notes": ["The sums over the Fermi surface are at 300 K, without spin–orbit coupling. The plasma frequency is Drude's, unscreened. All electrons are taken to have one mean free path λ, which isn't calculated. Correlations that make electrons heavier are left out."], "caution": "Some of these results are doubtful; see the notes after them.", "structure": {"cell": {"a": 8.071, "b": 3.611, "c": 5.104, "beta": 108.53}, "sites": [["Cu", "2a", 0, 0, 0], ["Cu", "4i", 0.3323, 0, 0.1641], ["Cu", "4i", 0.3334, 0, 0.6691], ["Zn", "2c", 0, 0, 0.5]], "relaxed_in": "r²SCAN", "starting_structure": "a calculated one from the Alexandria database"}, "values": {"plasma_frequency_eV": 8.84, "rms_fermi_velocity_1e5_m_per_s": 11.1, "resistivity_times_mean_free_path_1e-16_ohm_m2": 7.2, "lowest_plasma_frequency_eV": 8.45, "highest_plasma_frequency_eV": 9.1, "resistivity_times_mean_free_path_along_best_axis_1e-16_ohm_m2": 6.85, "resistivity_times_mean_free_path_along_worst_axis_1e-16_ohm_m2": 7.76}, "ground_state": {"method": "r²SCAN", "program": "dft", "energy_above_hull_meV_per_atom": 1, "magnetic_order": "none"}, "notes_on_the_results": {"notes": ["The plasma frequency is 9.10 eV at 6° from a, 8.94 along b and 8.45 at 6° from the normal to the ab plane, with a root mean square of 8.84. On their own k-mesh, these sums have 0.28 states per eV and atom at the Fermi level.", "The resistivity times λ is 6.85 × 10⁻¹⁶ Ω m² at 6° from a, 7.06 along b and 7.76 at 6° from the normal to the ab plane, with a harmonic mean of 7.20.", "A check of the slopes at some points suggests that the interpolation makes the plasma frequency about 3% too low."]}, "run_times": {"this_property": ["r²SCAN single point with band energies, 5 runs (6 atoms, 600 k-points): from 22 s (bands at 262 k-points) to 26 s (bands at 320 k-points) on 4 vCPUs, summing to 2.0 min.", "r²SCAN single point with band energies, 18 runs (6 atoms, 600 k-points): from 12 s to 22 s (both of those: bands at 1,218 k-points) on 16 vCPUs (AMD EPYC), summing to 4.5 min.", "BoltzTraP2, band interpolation and Boltzmann transport, 3 runs (6 atoms, 5 bands): from 9 s (262 irreducible k-points) to 26 s (2,018 irreducible k-points) on 4 vCPUs (AMD EPYC), summing to 46 s.", "BoltzTraP2, band interpolation and Boltzmann transport, 2 runs (6 atoms, 5 bands): 86 s (5,772 irreducible k-points) and 11 min (12,178 irreducible k-points) on 32 vCPUs (Intel Xeon).", "Together these used 8.2 vCPU-hours."]}}